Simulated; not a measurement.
{"material": "TaPt₃ on Si(110)", "family": "metallic compounds on silicon and germanium", "design": {"semiconductor": "Si", "face": "(110)", "contact": "TaPt3"}, "name": "TaPt₃ on Si(110)", "semiconductor": "Si", "semiconductor_face": "(110)", "contact": "TaPt3", "contact_structure": "relaxed from COD 1523695", "contact_space_group": "P2_1/m", "spin": "none, so any magnetic order is left out", "terminating_element": null, "segregated_element": null, "method": "Periodic cells of alternating semiconductor and contact, each with two interfaces and its own orientation of the contact, which takes the strain. The learned potential PET-MAD chose each cell's endings and arrangement. Our DFT code then relaxed all but the semiconductor's middle in r²SCAN (PAW, 480 eV). A barrier joins r²SCAN's Fermi level to the bulk's HSE06 band edges through the electrostatic potential in that middle, with spin–orbit coupling in the valence edge. It and the interface energy are means of the cell's two interfaces. The interface energy is against the bulk semiconductor and the strained contact, whose strain energy is the learned potential's, at the chemical potentials given, which are in the middle of any range that is left free, and against the pure element for any added atoms. That with no reservoir has each cell at the potentials that favour it least, of those that the two crystals allow. A relaxation has settled once its forces are under 0.12 eV/Å and the next step promises under 0.03 eV, or once they are under 0.35 eV/Å and two steps have gained under 0.03 eV.", "check_against_measurements": {"summary": "This method failed its comparison with measurements on such contacts. Against published barriers of 12 compound contacts on Si and Ge, half of them sputtered nitrides and most with one reading, it was 0.30 eV off (root mean square). The difference between two contacts was 0.36 eV off, which is worse than the 0.26 eV of predicting none, and had the right sign in only 7 of 18 pairs that differ by 0.2 eV or more. Three of the nitrides, including the worst miss, had an amorphous layer at the interface, which the calculation lacks, but it fails without them too. SiGe and interface energies are unchecked. So these values are this method's, and aren't known to be a real contact's.", "properties": {}}, "notes": ["every interface is clean and at 0 K; the search lets the outer 3 to 4 Å of each crystal mix, which for a reactive metal can take up most or all of the contact, as that may be only 11 Å thick", "the search is short and can miss the lowest arrangement, and the barriers have no image lowering or band bending", "the k-mesh is shifted to leave out the zone's centre, so states at a band's very edge aren't sampled; a negative barrier means that the Fermi level lies in the band, and its size is rough", "VASP supplied the band edges' small steps from the k-mesh to the true extrema, and the spin–orbit shift"], "caution": "Some of these results are doubtful; see the notes after them.", "electron_barrier_eV": 0.64, "hole_barrier_eV": 0.48, "hse06_band_gap_eV": 1.12, "interface_energy_J_per_m2": 0.26, "interface_energy_with_no_reservoir_J_per_m2": 0.65, "values_are": "means over the cells", "cells_without_a_result": 0, "barrier_standard_error_eV": 0.07, "barrier_standard_error_is": "from the 0.14 eV by which such a contact's cells usually scatter", "chemical_potentials_against_the_elements_eV": {"Si": 0.0, "Ta": -1.54, "Pt": -0.51}, "cells": [{"contact_face": "(100)", "contact_strains_percent": [3.1, -2.2], "area_angstrom2": 104.6, "formula": "Pt83Si131Ta24", "electron_barrier_eV": 0.73, "hole_barrier_eV": 0.38, "interface_energy_J_per_m2": 0.24, "rough_electron_barriers_at_the_semiconductors_upper_and_lower_faces_from_the_field_in_its_middle_eV": [0.8, 0.67], "k_mesh": [6, 2, 1], "largest_force_eV_per_angstrom": 0.094, "relaxation_settled": true, "thickest_mixed_layer_angstrom": 2.7, "contact_atoms": 107, "contact_atoms_over_3.6_angstrom_from_the_semiconductors": 62, "structure_from_the_learned_potential": {"lattice_angstrom": [[0.0, 5.44, 0.0], [-19.232, 0.0, 0.0], [-1.789, -1.891, 40.524]], "species": ["Pt", "Pt", "Ta", "Ta", "Pt", "Pt", "Pt", "Pt", "Ta", "Ta", "Pt", "Pt", "Pt", "Pt", "Pt", "Pt", "Si", "Si", "Si", "Si", "Si", "Si", "Pt", "Pt", "Si", "Si", "Si", "Si", "Pt", "Si", "Si", "Pt", "Pt", "Si", "Si", "Si", "Si", "Si", "Si", "Si", "Si", "Si", "Si", "Si", "Si", "Si", "Si", "Si", "Si", "Si", "Si", "Si", "Si", "Si", "Si", "Si", "Si", "Si", "Si", "Si", "Si", "Si", "Si", "Si", "Si", "Si", "Si", "Si", "Si", "Si", "Si", "Si", "Si", "Si", "Si", "Si", "Si", "Si", "Si", "Si", "Si", "Si", "Si", "Si", "Si", "Si", "Si", "Si", "Si", "Si", "Si", "Si", "Si", "Si", "Si", "Si", "Si", "Si", "Si", "Si", "Si", "Si", "Si", "Si", "Si", "Si", "Si", "Si", "Si", "Si", "Si", "Si", "Si", "Si", "Si", "Si", "Si", "Si", "Si", "Si", "Si", "Si", "Si", "Si", "Si", "Si", "Si", "Si", "Si", "Si", "Si", "Si", "Si", "Si", "Si", "Si", "Si", "Si", "Si", "Si", "Si", "Pt", "Si", "Pt", "Si", "Si", "Si", "Si", "Pt", "Pt", "Pt", "Pt", "Pt", "Si", "Si", "Si", "Si", "Si", "Pt", "Si", "Pt", "Pt", "Pt", "Pt", "Ta", "Ta", "Pt", "Pt", "Pt", "Pt", "Pt", "Ta", "Pt", "Ta", "Pt", "Pt", "Ta", "Ta", "Pt", "Pt", "Pt", "Pt", "Ta", "Ta", "Pt", "Pt", "Pt", "Pt", "Pt", "Pt", "Pt", "Pt", "Pt", "Pt", "Pt", "Pt", "Ta", "Ta", "Pt", "Pt", "Pt", "Pt", "Ta", "Ta", "Pt", "Pt", "Pt", "Pt", "Ta", "Ta", "Pt", "Pt", "Pt", "Pt", "Ta", "Ta", "Pt", "Pt", "Pt", "Pt", "Pt", "Pt", "Pt", "Pt", "Pt", "Pt", "Pt", "Pt", "Ta", "Ta", "Pt", "Pt", "Pt", "Pt", "Ta", "Ta", "Pt", "Pt"], "cartesian_positions_angstrom": [[-12.035, -0.027, -14.897], [-2.454, 0.031, -14.862], [-11.98, 2.765, -14.864], [-2.493, 2.783, -14.797], [-19.115, 4.199, -14.398], [-9.614, 1.353, -14.377], [-19.16, 1.498, -14.375], [-9.586, 4.059, -14.305], [-16.603, 2.99, -14.123], [-7.106, 2.772, -14.098], [-7.124, 0.105, -13.755], [-14.231, 4.203, -13.574], [-13.928, 1.501, -13.489], [-4.841, 4.026, -13.394], [-4.468, 1.336, -13.394], [-16.578, 0.396, -13.336], [-11.738, 0.715, -12.683], [-0.885, 2.881, -12.518], [-2.778, 5.164, -12.509], [-0.498, 0.256, -12.472], [-8.62, 4.178, -12.077], [-8.054, 1.513, -11.992], [-10.283, 2.484, -11.879], [-18.113, 4.032, -11.768], [-15.641, 4.332, -11.586], [-16.638, 2.023, -11.56], [-6.321, 3.638, -11.449], [-13.685, 2.719, -11.481], [-3.008, 3.071, -11.381], [-11.825, 4.198, -11.347], [-4.323, 1.106, -10.968], [-19.12, 1.713, -10.636], [-7.79, 0.004, -10.15], [-6.223, 1.78, -9.875], [-3.176, 4.869, -9.817], [-9.741, 1.415, -9.76], [-2.048, 1.546, -9.713], [-18.713, 5.017, -9.695], [-13.453, 1.405, -9.518], [-15.237, 5.356, -9.495], [-11.583, 0.022, -9.424], [-17.074, 1.291, -9.341], [-7.729, 4.28, -7.968], [-9.56, 2.762, -7.786], [-3.867, 4.058, -7.716], [-5.873, 2.811, -7.771], [-0.028, 4.0, -7.669], [-1.982, 2.655, -7.638], [-13.422, 2.708, -7.588], [-11.508, 4.06, -7.591], [-15.32, 4.043, -7.58], [-17.261, 2.748, -7.556], [-13.427, 1.328, -5.716], [-9.573, 1.403, -5.816], [-5.807, 1.402, -5.836], [-1.933, 1.315, -5.738], [-17.3, 1.326, -5.718], [-11.485, 0.021, -5.727], [-7.699, -0.014, -5.851], [-3.888, 0.01, -5.8], [-0.002, -0.019, -5.779], [-15.36, 0.014, -5.725], [-11.539, 4.08, -3.846], [-7.693, 4.08, -3.846], [-3.846, 4.08, -3.846], [0.0, 4.08, -3.846], [-15.386, 4.08, -3.846], [-9.616, 2.72, -3.846], [-5.77, 2.72, -3.846], [-1.923, 2.72, -3.846], [-17.309, 2.72, -3.846], [-13.462, 2.72, -3.846], [-9.616, 1.36, -1.923], [-5.77, 1.36, -1.923], [-1.923, 1.36, -1.923], [-17.309, 1.36, -1.923], [-13.462, 1.36, -1.923], [-7.693, 0.0, -1.923], [-3.846, 0.0, -1.923], [-19.232, 0.0, -1.923], [-15.386, 0.0, -1.923], [-11.539, 0.0, -1.923], [-7.693, 4.08, 0.0], [-3.846, 4.08, 0.0], [0.0, 4.08, 0.0], [-15.386, 4.08, 0.0], [-11.539, 4.08, 0.0], [-5.77, 2.72, 0.0], [-1.923, 2.72, 0.0], [-17.309, 2.72, 0.0], [-13.462, 2.72, 0.0], [-9.616, 2.72, 0.0], [-5.77, 1.36, 1.923], [-1.923, 1.36, 1.923], [-17.309, 1.36, 1.923], [-13.462, 1.36, 1.923], [-9.616, 1.36, 1.923], [-3.846, 0.0, 1.923], [-19.232, 0.0, 1.923], [-15.386, 0.0, 1.923], [-11.539, 0.0, 1.923], [-7.693, 0.0, 1.923], [-3.846, 4.08, 3.846], [0.0, 4.08, 3.846], [-15.386, 4.08, 3.846], [-11.539, 4.08, 3.846], [-7.693, 4.08, 3.846], [-1.923, 2.72, 3.846], [-17.309, 2.72, 3.846], [-13.462, 2.72, 3.846], [-9.616, 2.72, 3.846], [-5.77, 2.72, 3.846], [-1.926, 1.33, 5.712], [-17.358, 1.452, 5.839], [-13.466, 1.378, 5.758], [-9.604, 1.351, 5.799], [-5.75, 1.291, 5.752], [-0.007, 0.017, 5.733], [-15.426, 0.074, 5.764], [-11.528, 0.005, 5.774], [-7.696, -0.051, 5.815], [-3.818, -0.082, 5.808], [-13.479, 2.847, 7.593], [-3.791, 3.906, 7.723], [-7.695, 3.956, 7.728], [-11.501, 4.077, 7.695], [-5.758, 2.617, 7.682], [-17.388, 2.926, 7.767], [-15.418, 4.186, 7.702], [-1.798, 2.53, 7.71], [-0.163, 4.251, 7.731], [-9.622, 2.633, 7.792], [-1.143, 0.6, 9.137], [-13.411, 1.423, 9.398], [-5.839, 1.184, 9.541], [-15.413, 0.218, 9.558], [-3.268, 5.151, 9.65], [-11.594, 5.391, 9.639], [-7.711, 5.191, 9.728], [-9.581, 1.198, 9.725], [-17.242, 1.737, 9.8], [-0.073, 1.543, 11.019], [-3.063, 3.357, 11.153], [-4.122, 1.231, 11.268], [-6.625, 2.51, 11.269], [-15.923, 2.837, 11.447], [-13.544, 2.533, 11.454], [-14.666, 4.938, 11.679], [-12.25, 4.496, 11.764], [-7.951, 4.396, 12.023], [-8.928, 1.676, 11.988], [-5.114, 4.2, 12.07], [-18.066, 3.749, 12.22], [-1.124, 3.473, 12.489], [-1.997, 1.011, 12.497], [-10.186, 3.636, 12.461], [-11.034, 0.89, 12.633], [-18.027, 0.619, 12.719], [-13.537, 1.05, 13.331], [-6.532, 5.289, 13.797], [-6.554, 2.356, 13.682], [-15.993, 4.914, 13.707], [-16.204, 2.19, 13.741], [-4.244, 0.766, 14.05], [-13.657, 3.589, 14.249], [-3.966, 3.493, 14.32], [-1.623, 4.949, 14.409], [-1.595, 2.245, 14.568], [-11.148, 4.913, 14.545], [-11.126, 2.247, 14.56], [-8.594, 0.847, 14.838], [-18.321, 3.595, 14.965], [-18.32, 0.853, 15.028], [-8.692, 3.594, 15.022], [-15.696, 3.56, 16.05], [-6.098, 3.748, 15.951], [-15.636, 0.839, 16.144], [-6.038, 1.007, 16.236], [-13.168, 2.195, 16.484], [-3.548, 2.228, 16.622], [-13.162, 4.946, 16.501], [-3.554, 4.97, 16.549], [-1.072, 0.867, 17.009], [-10.683, 0.852, 16.96], [-1.062, 3.622, 16.917], [-10.685, 3.572, 16.959], [-17.832, 4.937, 17.357], [-8.241, 4.983, 17.326], [-17.848, 2.234, 17.361], [-8.227, 2.261, 17.336], [-15.192, 4.941, 18.505], [-5.595, 4.99, 18.525], [-15.193, 2.216, 18.504], [-5.595, 2.28, 18.554], [-12.739, 0.861, 18.921], [-3.139, 0.883, 18.988], [-12.755, 3.578, 18.957], [-3.137, 3.622, 18.992], [-0.647, 4.961, 19.347], [-10.256, 4.949, 19.336], [-0.65, 2.244, 19.346], [-10.262, 2.222, 19.34], [-17.33, 3.595, 19.775], [-7.732, 3.616, 19.78], [-17.364, 0.876, 19.806], [-7.748, 0.888, 19.822], [-14.758, 3.585, 20.873], [-5.153, 3.621, 20.912], [-14.783, 0.86, 20.901], [-5.178, 0.896, 20.941], [-12.233, 2.219, 21.332], [-2.622, 2.264, 21.361], [-12.233, 4.937, 21.336], [-2.622, 4.981, 21.367], [-0.134, 0.89, 21.734], [-9.744, 0.866, 21.722], [-0.134, 3.63, 21.745], [-9.749, 3.586, 21.735], [-16.921, 4.962, 22.178], [-7.31, 4.95, 22.213], [-16.919, 2.247, 22.178], [-7.304, 2.239, 22.212], [-14.266, 4.946, 23.307], [-4.661, 4.974, 23.347], [-14.28, 2.205, 23.285], [-4.676, 2.23, 23.342], [-11.808, 0.871, 23.748], [-2.213, 0.909, 23.758], [-11.811, 3.575, 23.724], [-2.202, 3.627, 23.71], [-18.931, 4.974, 24.225], [-9.368, 4.932, 24.153], [-18.962, 2.288, 24.122], [-9.357, 2.239, 24.158], [-16.459, 3.597, 24.548], [-6.872, 3.572, 24.617], [-16.389, 0.861, 24.632], [-6.81, 0.831, 24.708]]}, "structure_relaxed_in_r2scan": {"lattice_angstrom": [[0.0, 5.44, 0.0], [-19.232, 0.0, 0.0], [-1.847, -1.885, 40.529]], "species": ["Pt", "Pt", "Ta", "Ta", "Pt", "Pt", "Pt", "Pt", "Ta", "Ta", "Pt", "Pt", "Pt", "Pt", "Pt", "Pt", "Si", "Si", "Si", "Si", "Si", "Si", "Pt", "Pt", "Si", "Si", "Si", "Si", "Pt", "Si", "Si", "Pt", "Pt", "Si", "Si", "Si", "Si", "Si", "Si", "Si", "Si", "Si", "Si", "Si", "Si", "Si", "Si", "Si", "Si", "Si", "Si", "Si", "Si", "Si", "Si", "Si", "Si", "Si", "Si", "Si", "Si", "Si", "Si", "Si", "Si", "Si", "Si", "Si", "Si", "Si", "Si", "Si", "Si", "Si", "Si", "Si", "Si", "Si", "Si", "Si", "Si", "Si", "Si", "Si", "Si", "Si", "Si", "Si", "Si", "Si", "Si", "Si", "Si", "Si", "Si", "Si", "Si", "Si", "Si", "Si", "Si", "Si", "Si", "Si", "Si", "Si", "Si", "Si", "Si", "Si", "Si", "Si", "Si", "Si", "Si", "Si", "Si", "Si", "Si", "Si", "Si", "Si", "Si", "Si", "Si", "Si", "Si", "Si", "Si", "Si", "Si", "Si", "Si", "Si", "Si", "Si", "Si", "Si", "Si", "Si", "Si", "Pt", "Si", "Pt", "Si", "Si", "Si", "Si", "Pt", "Pt", "Pt", "Pt", "Pt", "Si", "Si", "Si", "Si", "Si", "Pt", "Si", "Pt", "Pt", "Pt", "Pt", "Ta", "Ta", "Pt", "Pt", "Pt", "Pt", "Pt", "Ta", "Pt", "Ta", "Pt", "Pt", "Ta", "Ta", "Pt", "Pt", "Pt", "Pt", "Ta", "Ta", "Pt", "Pt", "Pt", "Pt", "Pt", "Pt", "Pt", "Pt", "Pt", "Pt", "Pt", "Pt", "Ta", "Ta", "Pt", "Pt", "Pt", "Pt", "Ta", "Ta", "Pt", "Pt", "Pt", "Pt", "Ta", "Ta", "Pt", "Pt", "Pt", "Pt", "Ta", "Ta", "Pt", "Pt", "Pt", "Pt", "Pt", "Pt", "Pt", "Pt", "Pt", "Pt", "Pt", "Pt", "Ta", "Ta", "Pt", "Pt", "Pt", "Pt", "Ta", "Ta", "Pt", "Pt"], "cartesian_positions_angstrom": [[-11.952, -0.055, -14.927], [-2.385, 0.012, -14.881], [-11.908, 2.751, -14.907], [-2.416, 2.764, -14.802], [-19.029, 4.19, -14.429], [-9.578, 1.351, -14.397], [-19.075, 1.483, -14.38], [-9.495, 4.04, -14.372], [-16.498, 3.008, -14.132], [-7.032, 2.744, -14.135], [-7.023, 0.095, -13.652], [-14.122, 4.204, -13.557], [-13.783, 1.493, -13.496], [-4.719, 4.015, -13.429], [-4.374, 1.321, -13.414], [-16.469, 0.438, -13.373], [-11.6, 0.723, -12.714], [-0.821, 2.874, -12.592], [-2.693, 5.154, -12.523], [-0.402, 0.221, -12.468], [-8.588, 4.232, -12.156], [-7.881, 1.583, -11.917], [-10.162, 2.484, -11.792], [-18.033, 4.004, -11.786], [-15.6, 4.407, -11.616], [-16.462, 2.047, -11.555], [-6.29, 3.672, -11.539], [-13.765, 2.708, -11.458], [-2.891, 3.068, -11.344], [-11.806, 4.16, -11.358], [-4.293, 1.18, -10.999], [-19.167, 1.73, -10.649], [-7.798, -0.048, -10.104], [-6.228, 1.76, -9.903], [-3.243, 4.876, -9.823], [-9.74, 1.392, -9.718], [-2.043, 1.485, -9.655], [-18.686, 5.036, -9.741], [-13.443, 1.4, -9.498], [-15.231, 5.362, -9.489], [-11.591, -0.008, -9.432], [-17.07, 1.316, -9.381], [-7.745, 4.257, -7.937], [-9.579, 2.744, -7.767], [-3.879, 4.044, -7.718], [-5.887, 2.789, -7.786], [-0.032, 4.032, -7.701], [-1.97, 2.666, -7.632], [-13.432, 2.71, -7.576], [-11.523, 4.055, -7.578], [-15.33, 4.043, -7.582], [-17.276, 2.757, -7.581], [-13.432, 1.325, -5.714], [-9.579, 1.396, -5.804], [-5.815, 1.392, -5.836], [-1.936, 1.319, -5.737], [-17.308, 1.335, -5.732], [-11.49, 0.019, -5.72], [-7.707, -0.021, -5.843], [-3.89, 0.005, -5.805], [-0.006, -0.016, -5.787], [-15.368, 0.018, -5.73], [-11.539, 4.08, -3.846], [-7.693, 4.08, -3.846], [-3.846, 4.08, -3.846], [0.0, 4.08, -3.846], [-15.386, 4.08, -3.846], [-9.616, 2.72, -3.846], [-5.77, 2.72, -3.846], [-1.923, 2.72, -3.846], [-17.309, 2.72, -3.846], [-13.462, 2.72, -3.846], [-9.616, 1.36, -1.923], [-5.77, 1.36, -1.923], [-1.923, 1.36, -1.923], [-17.309, 1.36, -1.923], [-13.462, 1.36, -1.923], [-7.693, 0.0, -1.923], [-3.846, 0.0, -1.923], [-19.232, 0.0, -1.923], [-15.386, 0.0, -1.923], [-11.539, 0.0, -1.923], [-7.693, 4.08, 0.0], [-3.846, 4.08, 0.0], [0.0, 4.08, 0.0], [-15.386, 4.08, 0.0], [-11.539, 4.08, 0.0], [-5.77, 2.72, 0.0], [-1.923, 2.72, 0.0], [-17.309, 2.72, 0.0], [-13.462, 2.72, 0.0], [-9.616, 2.72, 0.0], [-5.77, 1.36, 1.923], [-1.923, 1.36, 1.923], [-17.309, 1.36, 1.923], [-13.462, 1.36, 1.923], [-9.616, 1.36, 1.923], [-3.846, 0.0, 1.923], [-19.232, 0.0, 1.923], [-15.386, 0.0, 1.923], [-11.539, 0.0, 1.923], [-7.693, 0.0, 1.923], [-3.846, 4.08, 3.846], [0.0, 4.08, 3.846], [-15.386, 4.08, 3.846], [-11.539, 4.08, 3.846], [-7.693, 4.08, 3.846], [-1.923, 2.72, 3.846], [-17.309, 2.72, 3.846], [-13.462, 2.72, 3.846], [-9.616, 2.72, 3.846], [-5.77, 2.72, 3.846], [-1.915, 1.326, 5.711], [-17.35, 1.453, 5.834], [-13.461, 1.379, 5.758], [-9.596, 1.354, 5.801], [-5.745, 1.291, 5.755], [0.008, 0.017, 5.72], [-15.419, 0.076, 5.769], [-11.52, 0.011, 5.781], [-7.69, -0.046, 5.815], [-3.812, -0.078, 5.801], [-13.467, 2.856, 7.586], [-3.781, 3.907, 7.704], [-7.672, 3.966, 7.727], [-11.492, 4.095, 7.711], [-5.745, 2.614, 7.689], [-17.371, 2.923, 7.756], [-15.408, 4.193, 7.709], [-1.779, 2.538, 7.7], [-0.135, 4.251, 7.717], [-9.611, 2.649, 7.789], [-1.091, 0.598, 9.103], [-13.412, 1.443, 9.396], [-5.835, 1.224, 9.576], [-15.412, 0.229, 9.57], [-3.176, 5.102, 9.622], [-11.595, 5.407, 9.66], [-7.704, 5.224, 9.718], [-9.576, 1.193, 9.694], [-17.257, 1.748, 9.798], [-0.058, 1.477, 11.053], [-3.13, 3.331, 11.152], [-4.058, 1.136, 11.238], [-6.634, 2.61, 11.246], [-15.94, 2.884, 11.445], [-13.547, 2.584, 11.437], [-14.644, 4.94, 11.713], [-12.238, 4.537, 11.802], [-8.009, 4.399, 12.012], [-8.954, 1.675, 11.967], [-5.152, 4.247, 12.111], [-18.122, 3.73, 12.203], [-1.173, 3.427, 12.491], [-1.986, 0.99, 12.53], [-10.192, 3.638, 12.492], [-11.069, 0.941, 12.648], [-18.044, 0.582, 12.769], [-13.59, 1.108, 13.312], [-6.622, 5.35, 13.749], [-6.616, 2.349, 13.657], [-16.012, 4.849, 13.71], [-16.279, 2.141, 13.705], [-4.275, 0.822, 14.066], [-13.696, 3.6, 14.273], [-4.07, 3.526, 14.344], [-1.682, 4.944, 14.431], [-1.666, 2.258, 14.594], [-11.208, 4.905, 14.534], [-11.128, 2.251, 14.583], [-8.616, 0.873, 14.933], [-18.354, 3.579, 14.967], [-18.402, 0.848, 15.059], [-8.71, 3.652, 15.024], [-15.749, 3.512, 16.048], [-6.148, 3.724, 15.953], [-15.692, 0.806, 16.133], [-6.063, 0.975, 16.223], [-13.196, 2.18, 16.485], [-3.568, 2.225, 16.63], [-13.19, 4.944, 16.509], [-3.577, 4.969, 16.58], [-1.109, 0.868, 17.016], [-10.705, 0.876, 16.964], [-1.094, 3.611, 16.953], [-10.717, 3.599, 16.955], [-17.865, 4.915, 17.37], [-8.27, 4.992, 17.363], [-17.878, 2.215, 17.365], [-8.255, 2.281, 17.374], [-15.22, 4.92, 18.491], [-5.62, 4.971, 18.527], [-15.206, 2.203, 18.495], [-5.61, 2.256, 18.535], [-12.758, 0.847, 18.919], [-3.167, 0.879, 19.003], [-12.766, 3.563, 18.951], [-3.148, 3.611, 19.002], [-0.677, 4.951, 19.359], [-10.281, 4.947, 19.341], [-0.667, 2.24, 19.361], [-10.303, 2.233, 19.33], [-17.331, 3.582, 19.788], [-7.728, 3.605, 19.792], [-17.393, 0.868, 19.823], [-7.77, 0.885, 19.849], [-14.75, 3.573, 20.836], [-5.151, 3.61, 20.89], [-14.81, 0.848, 20.885], [-5.207, 0.889, 20.934], [-12.238, 2.207, 21.317], [-2.616, 2.261, 21.373], [-12.236, 4.933, 21.318], [-2.622, 4.988, 21.374], [-0.141, 0.881, 21.741], [-9.759, 0.856, 21.729], [-0.138, 3.627, 21.748], [-9.749, 3.577, 21.719], [-16.926, 4.955, 22.178], [-7.312, 4.943, 22.212], [-16.933, 2.239, 22.177], [-7.307, 2.231, 22.213], [-14.264, 4.937, 23.287], [-4.658, 4.955, 23.344], [-14.277, 2.196, 23.268], [-4.685, 2.215, 23.329], [-11.788, 0.852, 23.695], [-2.204, 0.905, 23.763], [-11.804, 3.57, 23.732], [-2.202, 3.638, 23.713], [-18.921, 4.964, 24.225], [-9.355, 4.912, 24.146], [-18.956, 2.282, 24.125], [-9.347, 2.227, 24.133], [-16.434, 3.596, 24.558], [-6.883, 3.543, 24.625], [-16.361, 0.862, 24.62], [-6.786, 0.801, 24.704]]}}, {"contact_face": "(011)", "contact_strains_percent": [3.6, -3.7], "area_angstrom2": 104.6, "formula": "Pt68Si132Ta19", "electron_barrier_eV": 0.68, "hole_barrier_eV": 0.44, "interface_energy_J_per_m2": 0.28, "rough_electron_barriers_at_the_semiconductors_upper_and_lower_faces_from_the_field_in_its_middle_eV": [0.58, 0.79], "k_mesh": [4, 2, 1], "largest_force_eV_per_angstrom": 0.097, "relaxation_settled": true, "thickest_mixed_layer_angstrom": 4.0, "contact_atoms": 87, "contact_atoms_over_3.6_angstrom_from_the_semiconductors": 33, "structure_from_the_learned_potential": {"lattice_angstrom": [[-7.693, 5.44, 0.0], [-3.846, -10.879, 0.0], [2.156, 4.324, 37.477]], "species": ["Ta", "Ta", "Pt", "Pt", "Pt", "Pt", "Pt", "Pt", "Si", "Si", "Pt", "Pt", "Ta", "Pt", "Ta", "Pt", "Pt", "Si", "Si", "Si", "Si", "Si", "Si", "Pt", "Si", "Pt", "Si", "Pt", "Pt", "Pt", "Si", "Si", "Si", "Pt", "Pt", "Si", "Si", "Si", "Si", "Si", "Si", "Si", "Si", "Si", "Si", "Si", "Si", "Si", "Si", "Si", "Si", "Si", "Si", "Si", "Si", "Si", "Si", "Si", "Si", "Si", "Si", "Si", "Si", "Si", "Si", "Si", "Si", "Si", "Si", "Si", "Si", "Si", "Si", "Si", "Si", "Si", "Si", "Si", "Si", "Si", "Si", "Si", "Si", "Si", "Si", "Si", "Si", "Si", "Si", "Si", "Si", "Si", "Si", "Si", "Si", "Si", "Si", "Si", "Si", "Si", "Si", "Si", "Si", "Si", "Si", "Si", "Si", "Si", "Si", "Si", "Si", "Si", "Si", "Si", "Si", "Si", "Si", "Si", "Si", "Si", "Si", "Si", "Si", "Si", "Si", "Si", "Si", "Si", "Si", "Si", "Si", "Si", "Si", "Si", "Si", "Si", "Si", "Si", "Si", "Si", "Si", "Si", "Si", "Si", "Pt", "Si", "Pt", "Pt", "Pt", "Si", "Si", "Si", "Si", "Pt", "Si", "Pt", "Pt", "Pt", "Pt", "Ta", "Si", "Si", "Si", "Pt", "Pt", "Pt", "Pt", "Ta", "Pt", "Ta", "Si", "Pt", "Pt", "Pt", "Pt", "Ta", "Pt", "Pt", "Ta", "Ta", "Ta", "Pt", "Pt", "Pt", "Pt", "Pt", "Pt", "Pt", "Pt", "Pt", "Pt", "Pt", "Pt", "Ta", "Ta", "Pt", "Pt", "Pt", "Pt", "Pt", "Pt", "Ta", "Ta", "Ta", "Ta", "Pt", "Pt", "Pt", "Pt", "Pt", "Pt", "Ta", "Ta", "Pt", "Pt", "Pt", "Pt", "Pt", "Pt"], "cartesian_positions_angstrom": [[-2.515, 0.884, -15.205], [-6.467, 3.552, -15.123], [-7.38, 0.873, -15.071], [-3.412, -1.937, -15.014], [-4.104, -8.262, -14.997], [-8.127, -5.618, -14.799], [-9.556, -0.828, -14.769], [-5.791, -3.953, -14.642], [-11.312, -4.929, -14.062], [-3.611, -4.73, -13.879], [-4.975, 0.122, -13.874], [-4.038, 2.651, -13.838], [-5.742, -6.586, -13.723], [-7.099, -1.63, -13.611], [-9.128, -3.331, -13.482], [-1.631, -3.57, -13.276], [-1.521, -0.778, -13.334], [-4.829, -2.319, -13.158], [-6.6, 1.919, -13.092], [-3.348, -7.055, -12.968], [-9.505, -6.441, -12.682], [-7.27, -4.87, -12.614], [-2.666, 1.281, -12.316], [-10.91, -4.84, -11.673], [-6.116, -0.311, -11.719], [-3.699, -0.771, -11.558], [-7.604, -2.403, -11.365], [-3.911, -3.589, -11.322], [-7.712, -7.162, -11.316], [-5.011, -8.079, -11.248], [-5.284, -5.646, -11.23], [-1.526, -2.045, -11.196], [-10.032, -2.623, -10.991], [-7.47, 1.496, -10.948], [-3.18, -6.032, -10.04], [-6.037, -3.618, -10.028], [-5.363, 2.177, -9.95], [-8.353, -0.556, -9.899], [-2.034, -3.932, -9.691], [-7.628, -5.55, -9.601], [-3.882, 0.352, -9.529], [-9.708, -4.439, -9.466], [-0.35, -0.333, -9.634], [-5.686, -9.424, -9.406], [-3.731, -6.774, -7.834], [-5.79, -2.666, -7.822], [-7.8, -1.444, -7.762], [-1.994, -2.713, -7.666], [-3.894, -1.253, -7.746], [-5.699, 2.829, -7.704], [-9.685, -2.896, -7.627], [-7.592, -6.73, -7.582], [-7.712, 4.004, -7.625], [-5.668, -8.062, -7.549], [-5.728, -4.038, -5.84], [-5.776, 1.366, -5.825], [-1.946, -4.084, -5.763], [-5.765, -9.525, -5.729], [-9.623, -4.143, -5.69], [-3.86, 0.009, -5.764], [-7.648, -5.385, -5.706], [-0.02, -0.019, -5.751], [-3.83, -5.462, -5.831], [-7.716, -0.016, -5.837], [-3.846, -1.36, -3.846], [-7.693, -6.8, -3.846], [-7.693, 4.08, -3.846], [-3.846, -6.8, -3.846], [-7.693, -1.36, -3.846], [-5.77, -8.159, -3.846], [-5.77, -2.72, -3.846], [-9.616, -2.72, -3.846], [-1.923, -2.72, -3.846], [-5.77, 2.72, -3.846], [-5.77, -9.519, -1.923], [-5.77, -4.08, -1.923], [-9.616, -4.08, -1.923], [-1.923, -4.08, -1.923], [-5.77, 1.36, -1.923], [-3.846, -5.44, -1.923], [-3.846, 0.0, -1.923], [-7.693, 0.0, -1.923], [0.0, 0.0, -1.923], [-7.693, -5.44, -1.923], [-3.846, -6.8, 0.0], [-3.846, -1.36, 0.0], [-7.693, -1.36, 0.0], [-7.693, 4.08, 0.0], [-7.693, -6.8, 0.0], [-1.923, -2.72, 0.0], [-5.77, -8.159, 0.0], [-5.77, 2.72, 0.0], [-9.616, -2.72, 0.0], [-5.77, -2.72, 0.0], [-1.923, -4.08, 1.923], [-5.77, -9.519, 1.923], [-5.77, 1.36, 1.923], [-9.616, -4.08, 1.923], [-5.77, -4.08, 1.923], [0.0, 0.0, 1.923], [-3.846, -5.44, 1.923], [-7.693, -5.44, 1.923], [-7.693, 0.0, 1.923], [-3.846, 0.0, 1.923], [-7.693, 4.08, 3.846], [-3.846, -6.8, 3.846], [-7.693, -6.8, 3.846], [-7.693, -1.36, 3.846], [-3.846, -1.36, 3.846], [-9.616, -2.72, 3.846], [-1.923, -2.72, 3.846], [-5.77, -2.72, 3.846], [-5.77, 2.72, 3.846], [-5.77, -8.159, 3.846], [-9.632, -4.095, 5.769], [-1.964, -4.072, 5.767], [-5.756, -4.115, 5.702], [-5.756, 1.357, 5.813], [-5.763, -9.498, 5.808], [-7.709, 0.068, 5.688], [-0.012, 0.003, 5.772], [-3.815, -0.004, 5.845], [-7.708, -5.466, 5.766], [-3.858, -5.48, 5.811], [-5.708, -2.6, 7.459], [-7.681, -1.374, 7.483], [-7.751, -6.887, 7.65], [-9.635, -2.673, 7.643], [-7.676, 4.08, 7.689], [-1.906, -2.75, 7.724], [-3.884, -6.807, 7.8], [-5.791, -8.215, 7.811], [-5.825, 2.638, 7.814], [-3.774, -1.322, 7.85], [-5.778, -4.067, 9.184], [-7.725, -5.328, 9.362], [-7.796, -0.346, 9.534], [-1.827, -4.204, 9.628], [-3.937, -5.348, 9.699], [-9.411, -3.682, 9.746], [-0.337, -0.462, 9.831], [-1.951, 1.338, 9.812], [-6.283, 1.845, 10.069], [-3.673, -0.25, 10.1], [-8.312, 2.909, 10.928], [-6.1, -2.864, 11.077], [-5.862, -0.376, 11.04], [-3.76, -9.419, 11.182], [-8.248, -1.93, 11.229], [-7.172, -6.434, 11.323], [-4.655, 2.525, 11.678], [-4.878, -6.048, 11.829], [-2.539, -1.619, 11.877], [-2.685, -4.2, 12.034], [-9.268, -3.796, 12.252], [-6.915, -4.368, 12.791], [-3.034, -7.108, 12.804], [-9.178, -6.115, 12.846], [-4.695, -2.366, 12.853], [-3.974, 0.314, 12.946], [-8.561, -0.196, 12.933], [-5.425, -9.007, 13.022], [-7.396, 3.447, 13.048], [-1.54, -0.501, 13.926], [-6.343, -0.488, 14.018], [-5.422, 2.253, 14.055], [-4.586, -5.099, 14.05], [-6.967, -6.994, 14.174], [-8.508, -2.418, 14.172], [-10.831, -4.309, 14.265], [-2.788, -3.309, 14.326], [-8.196, 1.467, 14.729], [-4.609, -7.72, 15.151], [-3.917, -1.327, 15.283], [-8.397, -4.945, 15.299], [-6.154, -3.104, 15.304], [-3.115, 1.409, 15.319], [-7.014, 4.099, 15.37], [-2.388, -5.98, 15.404], [-5.541, 0.701, 16.424], [-1.6, -2.008, 16.576], [-8.354, -7.453, 16.503], [-4.555, -10.191, 16.533], [-7.662, -1.12, 16.481], [-3.838, -3.89, 16.511], [-6.05, -5.708, 16.434], [-9.959, -3.0, 16.504], [-9.093, 0.924, 17.564], [-5.301, -1.85, 17.666], [-7.506, -3.657, 17.644], [-3.695, -6.396, 17.686], [-6.932, 2.634, 17.712], [-3.162, -0.076, 17.711], [-9.864, -5.531, 17.712], [-6.028, -8.237, 17.719], [-4.555, 1.921, 18.918], [-0.713, -0.793, 18.92], [-7.463, -6.216, 18.848], [-3.648, -8.937, 18.851], [-6.803, 0.125, 18.901], [-2.959, -2.618, 18.912], [-5.214, -4.452, 18.898], [-9.02, -1.7, 18.892], [-8.254, 2.159, 20.105], [-4.464, -0.569, 20.113], [-6.656, -2.424, 20.052], [-2.799, -5.13, 20.015], [-8.994, -4.223, 20.012], [-5.145, -6.955, 20.076], [-6.075, 3.878, 20.13], [-2.264, 1.174, 20.153], [-7.522, -7.71, 21.249], [-3.646, -10.382, 21.213], [-6.59, -4.966, 21.232], [-2.714, -7.693, 21.257], [-5.897, 1.367, 21.426], [-2.098, -1.372, 21.329], [-4.342, -3.151, 21.284], [-8.138, -0.446, 21.257]]}, "structure_relaxed_in_r2scan": {"lattice_angstrom": [[-7.693, 5.44, 0.0], [-3.846, -10.879, 0.0], [2.137, 4.258, 37.455]], "species": ["Ta", "Ta", "Pt", "Pt", "Pt", "Pt", "Pt", "Pt", "Si", "Si", "Pt", "Pt", "Ta", "Pt", "Ta", "Pt", "Pt", "Si", "Si", "Si", "Si", "Si", "Si", "Pt", "Si", "Pt", "Si", "Pt", "Pt", "Pt", "Si", "Si", "Si", "Pt", "Pt", "Si", "Si", "Si", "Si", "Si", "Si", "Si", "Si", "Si", "Si", "Si", "Si", "Si", "Si", "Si", "Si", "Si", "Si", "Si", "Si", "Si", "Si", "Si", "Si", "Si", "Si", "Si", "Si", "Si", "Si", "Si", "Si", "Si", "Si", "Si", "Si", "Si", "Si", "Si", "Si", "Si", "Si", "Si", "Si", "Si", "Si", "Si", "Si", "Si", "Si", "Si", "Si", "Si", "Si", "Si", "Si", "Si", "Si", "Si", "Si", "Si", "Si", "Si", "Si", "Si", "Si", "Si", "Si", "Si", "Si", "Si", "Si", "Si", "Si", "Si", "Si", "Si", "Si", "Si", "Si", "Si", "Si", "Si", "Si", "Si", "Si", "Si", "Si", "Si", "Si", "Si", "Si", "Si", "Si", "Si", "Si", "Si", "Si", "Si", "Si", "Si", "Si", "Si", "Si", "Si", "Si", "Si", "Si", "Si", "Pt", "Si", "Pt", "Pt", "Pt", "Si", "Si", "Si", "Si", "Pt", "Si", "Pt", "Pt", "Pt", "Pt", "Ta", "Si", "Si", "Si", "Pt", "Pt", "Pt", "Pt", "Ta", "Pt", "Ta", "Si", "Pt", "Pt", "Pt", "Pt", "Ta", "Pt", "Pt", "Ta", "Ta", "Ta", "Pt", "Pt", "Pt", "Pt", "Pt", "Pt", "Pt", "Pt", "Pt", "Pt", "Pt", "Pt", "Ta", "Ta", "Pt", "Pt", "Pt", "Pt", "Pt", "Pt", "Ta", "Ta", "Ta", "Ta", "Pt", "Pt", "Pt", "Pt", "Pt", "Pt", "Ta", "Ta", "Pt", "Pt", "Pt", "Pt", "Pt", "Pt"], "cartesian_positions_angstrom": [[-2.507, 0.891, -15.207], [-6.498, 3.571, -15.135], [-7.387, 0.921, -15.083], [-3.437, -1.92, -15.05], [-4.065, -8.22, -14.941], [-8.113, -5.646, -14.786], [-9.563, -0.847, -14.825], [-5.85, -3.981, -14.59], [-11.353, -4.946, -14.032], [-3.6, -4.718, -13.947], [-5.006, 0.104, -13.907], [-4.031, 2.628, -13.846], [-5.729, -6.593, -13.667], [-7.12, -1.632, -13.613], [-9.137, -3.323, -13.489], [-1.645, -3.533, -13.246], [-1.615, -0.717, -13.299], [-4.838, -2.331, -13.184], [-6.642, 1.926, -13.082], [-3.305, -6.946, -12.948], [-9.534, -6.42, -12.758], [-7.313, -4.907, -12.577], [-2.721, 1.287, -12.306], [-10.877, -4.821, -11.668], [-6.182, -0.317, -11.748], [-3.777, -0.764, -11.552], [-7.644, -2.412, -11.379], [-3.939, -3.6, -11.318], [-7.772, -7.168, -11.343], [-5.019, -8.098, -11.26], [-5.349, -5.713, -11.084], [-1.583, -2.042, -11.18], [-10.031, -2.601, -11.012], [-7.518, 1.488, -10.934], [-3.167, -6.013, -10.034], [-6.017, -3.566, -10.047], [-5.376, 2.151, -9.938], [-8.344, -0.552, -9.868], [-2.042, -3.902, -9.678], [-7.619, -5.568, -9.602], [-3.883, 0.352, -9.501], [-9.654, -4.374, -9.467], [-0.314, -0.361, -9.664], [-5.666, -9.469, -9.416], [-3.727, -6.769, -7.802], [-5.785, -2.682, -7.807], [-7.774, -1.438, -7.741], [-1.977, -2.703, -7.656], [-3.884, -1.266, -7.744], [-5.707, 2.802, -7.694], [-9.665, -2.867, -7.604], [-7.585, -6.756, -7.587], [-7.688, 4.023, -7.624], [-5.653, -8.079, -7.569], [-5.725, -4.051, -5.831], [-5.77, 1.361, -5.811], [-1.942, -4.083, -5.756], [-5.766, -9.523, -5.738], [-9.613, -4.146, -5.688], [-3.859, 0.004, -5.762], [-7.644, -5.398, -5.711], [-0.018, -0.008, -5.747], [-3.824, -5.464, -5.821], [-7.712, -0.011, -5.824], [-3.846, -1.36, -3.846], [-7.693, -6.8, -3.846], [-7.693, 4.08, -3.846], [-3.846, -6.8, -3.846], [-7.693, -1.36, -3.846], [-5.77, -8.159, -3.846], [-5.77, -2.72, -3.846], [-9.616, -2.72, -3.846], [-1.923, -2.72, -3.846], [-5.77, 2.72, -3.846], [-5.77, -9.519, -1.923], [-5.77, -4.08, -1.923], [-9.616, -4.08, -1.923], [-1.923, -4.08, -1.923], [-5.77, 1.36, -1.923], [-3.846, -5.44, -1.923], [-3.846, 0.0, -1.923], [-7.693, 0.0, -1.923], [0.0, 0.0, -1.923], [-7.693, -5.44, -1.923], [-3.846, -6.8, 0.0], [-3.846, -1.36, 0.0], [-7.693, -1.36, 0.0], [-7.693, 4.08, 0.0], [-7.693, -6.8, 0.0], [-1.923, -2.72, 0.0], [-5.77, -8.159, 0.0], [-5.77, 2.72, 0.0], [-9.616, -2.72, 0.0], [-5.77, -2.72, 0.0], [-1.923, -4.08, 1.923], [-5.77, -9.519, 1.923], [-5.77, 1.36, 1.923], [-9.616, -4.08, 1.923], [-5.77, -4.08, 1.923], [0.0, 0.0, 1.923], [-3.846, -5.44, 1.923], [-7.693, -5.44, 1.923], [-7.693, 0.0, 1.923], [-3.846, 0.0, 1.923], [-7.693, 4.08, 3.846], [-3.846, -6.8, 3.846], [-7.693, -6.8, 3.846], [-7.693, -1.36, 3.846], [-3.846, -1.36, 3.846], [-9.616, -2.72, 3.846], [-1.923, -2.72, 3.846], [-5.77, -2.72, 3.846], [-5.77, 2.72, 3.846], [-5.77, -8.159, 3.846], [-9.627, -4.085, 5.776], [-1.955, -4.072, 5.77], [-5.751, -4.112, 5.7], [-5.746, 1.362, 5.81], [-5.759, -9.488, 5.808], [-7.696, 0.074, 5.683], [-0.01, 0.005, 5.778], [-3.807, 0.002, 5.837], [-7.704, -5.456, 5.762], [-3.851, -5.47, 5.81], [-5.696, -2.593, 7.454], [-7.653, -1.348, 7.49], [-7.747, -6.863, 7.652], [-9.618, -2.641, 7.644], [-7.669, 4.069, 7.688], [-1.904, -2.766, 7.733], [-3.872, -6.78, 7.806], [-5.781, -8.182, 7.795], [-5.8, 2.635, 7.805], [-3.759, -1.323, 7.833], [-5.799, -4.052, 9.182], [-7.755, -5.29, 9.346], [-7.801, -0.291, 9.526], [-1.847, -4.221, 9.642], [-3.959, -5.336, 9.72], [-9.431, -3.652, 9.74], [-0.383, -0.475, 9.821], [-1.968, 1.354, 9.774], [-6.264, 1.833, 10.05], [-3.624, -0.278, 10.055], [-8.306, 2.896, 10.932], [-6.128, -2.877, 11.105], [-5.826, -0.397, 11.034], [-3.776, -9.414, 11.09], [-8.257, -1.893, 11.215], [-7.177, -6.394, 11.291], [-4.586, 2.543, 11.636], [-4.904, -6.075, 11.834], [-2.535, -1.612, 11.873], [-2.668, -4.244, 12.036], [-9.289, -3.787, 12.232], [-6.916, -4.331, 12.842], [-3.118, -7.233, 12.832], [-9.113, -6.087, 12.827], [-4.684, -2.342, 12.831], [-3.986, 0.351, 12.899], [-8.555, -0.166, 12.96], [-5.327, -8.885, 12.987], [-7.322, 3.61, 12.988], [-1.564, -0.459, 13.894], [-6.327, -0.477, 14.029], [-5.469, 2.261, 14.03], [-4.575, -5.116, 14.053], [-6.943, -7.006, 14.169], [-8.51, -2.389, 14.163], [-10.813, -4.344, 14.295], [-2.765, -3.32, 14.304], [-8.222, 1.358, 14.856], [-4.614, -7.745, 15.244], [-3.929, -1.341, 15.273], [-8.38, -4.924, 15.321], [-6.149, -3.107, 15.277], [-3.139, 1.413, 15.294], [-7.069, 4.044, 15.358], [-2.398, -6.003, 15.399], [-5.539, 0.698, 16.416], [-1.631, -2.031, 16.55], [-8.365, -7.443, 16.467], [-4.57, -10.223, 16.512], [-7.669, -1.131, 16.492], [-3.86, -3.893, 16.506], [-6.046, -5.713, 16.433], [-9.946, -3.004, 16.519], [-9.103, 0.918, 17.582], [-5.299, -1.844, 17.679], [-7.478, -3.661, 17.626], [-3.674, -6.404, 17.671], [-6.934, 2.607, 17.702], [-3.162, -0.098, 17.697], [-9.915, -5.574, 17.707], [-6.087, -8.272, 17.72], [-4.581, 1.862, 18.9], [-0.731, -0.854, 18.907], [-7.469, -6.234, 18.83], [-3.677, -8.963, 18.826], [-6.841, 0.088, 18.892], [-2.979, -2.647, 18.905], [-5.214, -4.464, 18.908], [-9.02, -1.723, 18.897], [-8.262, 2.137, 20.099], [-4.484, -0.586, 20.111], [-6.669, -2.43, 20.054], [-2.806, -5.144, 20.019], [-8.998, -4.227, 19.955], [-5.177, -6.981, 20.044], [-6.08, 3.854, 20.087], [-2.288, 1.136, 20.109], [-7.534, -7.737, 21.21], [-3.654, -10.422, 21.166], [-6.609, -4.98, 21.205], [-2.73, -7.709, 21.208], [-5.924, 1.334, 21.405], [-2.146, -1.414, 21.322], [-4.348, -3.179, 21.277], [-8.147, -0.466, 21.289]]}}, {"contact_face": "(10-1)", "contact_strains_percent": [-0.9, -2.2], "area_angstrom2": 104.6, "formula": "Pt78Si128Ta24", "electron_barrier_eV": 0.49, "hole_barrier_eV": 0.63, "interface_energy_J_per_m2": 0.46, "rough_electron_barriers_at_the_semiconductors_upper_and_lower_faces_from_the_field_in_its_middle_eV": [0.32, 0.65], "depth_of_the_deepest_atom_whose_bonding_differs_from_the_bulks_angstrom": 3.8, "k_mesh": [6, 2, 1], "largest_force_eV_per_angstrom": 0.094, "relaxation_settled": true, "thickest_mixed_layer_angstrom": 3.8, "contact_atoms": 102, "contact_atoms_over_3.6_angstrom_from_the_semiconductors": 57, "structure_from_the_learned_potential": {"lattice_angstrom": [[0.0, 5.44, 0.0], [-19.232, 0.0, 0.0], [-9.623, -0.464, 39.049]], "species": ["Ta", "Ta", "Pt", "Pt", "Ta", "Ta", "Pt", "Pt", "Ta", "Ta", "Pt", "Pt", "Pt", "Pt", "Pt", "Pt", "Pt", "Pt", "Pt", "Si", "Pt", "Pt", "Si", "Si", "Si", "Si", "Si", "Pt", "Si", "Pt", "Si", "Pt", "Pt", "Si", "Si", "Si", "Si", "Si", "Si", "Si", "Si", "Si", "Si", "Si", "Si", "Si", "Si", "Si", "Si", "Si", "Si", "Si", "Si", "Si", "Si", "Si", "Si", "Si", "Si", "Si", "Si", "Si", "Si", "Si", "Si", "Si", "Si", "Si", "Si", "Si", "Si", "Si", "Si", "Si", "Si", "Si", "Si", "Si", "Si", "Si", "Si", "Si", "Si", "Si", "Si", "Si", "Si", "Si", "Si", "Si", "Si", "Si", "Si", "Si", "Si", "Si", "Si", "Si", "Si", "Si", "Si", "Si", "Si", "Si", "Si", "Si", "Si", "Si", "Si", "Si", "Si", "Si", "Si", "Si", "Si", "Si", "Si", "Si", "Si", "Si", "Si", "Si", "Si", "Si", "Si", "Si", "Si", "Si", "Si", "Si", "Si", "Si", "Si", "Si", "Si", "Si", "Si", "Pt", "Si", "Si", "Si", "Si", "Si", "Si", "Pt", "Pt", "Pt", "Si", "Si", "Pt", "Si", "Pt", "Si", "Si", "Si", "Si", "Si", "Pt", "Si", "Pt", "Pt", "Pt", "Si", "Pt", "Pt", "Ta", "Ta", "Pt", "Ta", "Ta", "Pt", "Pt", "Ta", "Ta", "Pt", "Pt", "Pt", "Pt", "Pt", "Pt", "Ta", "Ta", "Pt", "Pt", "Pt", "Pt", "Pt", "Pt", "Pt", "Pt", "Pt", "Pt", "Pt", "Pt", "Ta", "Ta", "Pt", "Pt", "Ta", "Ta", "Pt", "Pt", "Pt", "Pt", "Ta", "Ta", "Pt", "Pt", "Ta", "Ta", "Pt", "Pt", "Pt", "Pt", "Pt", "Pt", "Pt", "Pt", "Pt", "Pt", "Pt", "Pt", "Pt", "Pt", "Pt", "Pt", "Ta", "Ta", "Pt", "Pt"], "cartesian_positions_angstrom": [[-17.235, 1.316, -15.377], [-7.58, 1.357, -15.4], [-7.539, 4.114, -15.359], [-17.245, 4.023, -15.302], [-10.254, 4.054, -14.701], [-0.669, 4.284, -14.615], [-10.356, 1.395, -14.604], [-0.409, 1.75, -14.198], [-3.248, 1.414, -13.983], [-12.996, 1.369, -14.011], [-3.294, 4.132, -13.927], [-15.374, 2.708, -13.851], [-15.372, 5.435, -13.766], [-5.76, 2.773, -13.819], [-12.783, 4.07, -13.732], [-5.786, 5.519, -13.507], [-8.584, 5.47, -13.081], [-8.48, 2.772, -13.053], [-18.028, 5.233, -12.944], [-11.043, 0.165, -12.417], [-1.483, 0.154, -12.25], [-17.734, 2.41, -12.105], [-6.954, 4.163, -11.807], [-13.965, 2.776, -11.838], [-16.059, 4.069, -11.807], [-3.788, 4.978, -11.754], [-4.845, 1.78, -11.845], [-2.381, 2.755, -11.635], [-10.117, 2.218, -11.514], [-13.723, 0.433, -11.422], [-0.214, 3.729, -11.364], [-11.884, 3.738, -11.085], [-5.053, 3.543, -10.307], [-15.551, 5.411, -9.918], [-17.415, 1.432, -9.946], [-7.546, 5.317, -9.713], [-1.965, 1.402, -9.735], [-12.755, 1.828, -9.745], [-0.053, 5.419, -9.678], [-9.445, 1.246, -9.525], [-5.782, 1.368, -9.463], [-11.358, 5.365, -9.457], [-3.886, 0.088, -9.316], [-17.321, 2.709, -7.873], [-15.411, 4.126, -7.874], [-1.874, 2.67, -7.71], [-7.702, 4.114, -7.68], [-13.488, 2.758, -7.718], [-9.591, 2.709, -7.67], [-19.233, 4.085, -7.721], [-5.801, 2.78, -7.605], [-11.539, 4.065, -7.552], [-3.794, 3.996, -7.586], [-13.497, 1.361, -5.8], [-9.602, 1.372, -5.745], [-5.766, 1.338, -5.739], [-1.888, 1.344, -5.766], [-17.299, 1.395, -5.852], [-11.538, 0.042, -5.713], [-7.7, 0.011, -5.753], [-3.824, 0.01, -5.734], [0.031, -0.009, -5.783], [-15.409, -0.028, -5.846], [-11.539, 4.08, -3.846], [-7.693, 4.08, -3.846], [-3.846, 4.08, -3.846], [0.0, 4.08, -3.846], [-15.386, 4.08, -3.846], [-9.616, 2.72, -3.846], [-5.77, 2.72, -3.846], [-1.923, 2.72, -3.846], [-17.309, 2.72, -3.846], [-13.462, 2.72, -3.846], [-9.616, 1.36, -1.923], [-5.77, 1.36, -1.923], [-1.923, 1.36, -1.923], [-17.309, 1.36, -1.923], [-13.462, 1.36, -1.923], [-7.693, 0.0, -1.923], [-3.846, 0.0, -1.923], [-19.232, 0.0, -1.923], [-15.386, 0.0, -1.923], [-11.539, 0.0, -1.923], [-7.693, 4.08, 0.0], [-3.846, 4.08, 0.0], [0.0, 4.08, 0.0], [-15.386, 4.08, 0.0], [-11.539, 4.08, 0.0], [-5.77, 2.72, 0.0], [-1.923, 2.72, 0.0], [-17.309, 2.72, 0.0], [-13.462, 2.72, 0.0], [-9.616, 2.72, 0.0], [-5.77, 1.36, 1.923], [-1.923, 1.36, 1.923], [-17.309, 1.36, 1.923], [-13.462, 1.36, 1.923], [-9.616, 1.36, 1.923], [-3.846, 0.0, 1.923], [-19.232, 0.0, 1.923], [-15.386, 0.0, 1.923], [-11.539, 0.0, 1.923], [-7.693, 0.0, 1.923], [-3.846, 4.08, 3.846], [0.0, 4.08, 3.846], [-15.386, 4.08, 3.846], [-11.539, 4.08, 3.846], [-7.693, 4.08, 3.846], [-1.923, 2.72, 3.846], [-17.309, 2.72, 3.846], [-13.462, 2.72, 3.846], [-9.616, 2.72, 3.846], [-5.77, 2.72, 3.846], [-1.929, 1.347, 5.752], [-17.315, 1.287, 5.695], [-13.473, 1.362, 5.783], [-9.583, 1.392, 5.788], [-5.797, 1.374, 5.814], [-0.014, -0.019, 5.769], [-15.384, -0.016, 5.775], [-11.52, 0.036, 5.735], [-7.692, -0.004, 5.797], [-3.867, 0.024, 5.765], [-11.523, 4.046, 7.581], [-17.318, 2.596, 7.585], [-19.192, 4.01, 7.65], [-13.485, 2.767, 7.684], [-15.462, 4.03, 7.672], [-3.854, 4.056, 7.677], [-1.909, 2.691, 7.67], [-9.554, 2.742, 7.736], [-5.816, 2.737, 7.772], [-7.659, 4.209, 7.823], [-11.636, 0.03, 9.399], [-1.894, 1.327, 9.578], [-9.678, 1.305, 9.622], [-13.389, 1.512, 9.638], [-4.187, 2.318, 9.635], [-3.752, 5.307, 9.653], [-17.302, 1.55, 9.692], [-18.652, 4.907, 9.736], [-16.066, 4.898, 9.762], [-7.697, -0.005, 9.913], [-6.56, 2.178, 10.221], [-0.124, 1.354, 11.044], [-15.176, 1.156, 11.166], [-17.183, 3.401, 11.218], [-11.633, 4.344, 11.382], [-9.826, 2.784, 11.419], [-5.528, 0.374, 11.533], [-0.437, 3.758, 11.556], [-7.69, 3.829, 11.704], [-3.306, 4.781, 11.916], [-13.053, 2.267, 11.912], [-3.673, 2.199, 11.96], [-16.032, 4.988, 12.821], [-6.573, 1.976, 12.948], [-11.372, 0.676, 13.015], [-16.146, 2.232, 13.059], [-1.967, 0.953, 13.168], [-18.599, 4.983, 13.431], [-4.864, 3.652, 13.533], [-8.989, 5.07, 13.482], [-9.034, 2.128, 13.554], [-18.639, 2.269, 13.586], [-11.528, 3.43, 13.705], [-1.901, 3.592, 13.687], [-14.343, 3.589, 13.911], [-13.868, 0.853, 14.213], [-4.477, 0.912, 14.322], [-16.661, 0.845, 14.94], [-7.207, 0.772, 14.999], [-7.122, 3.569, 15.145], [-16.837, 3.634, 15.276], [-9.743, 3.717, 15.648], [-12.219, 4.963, 15.829], [-2.643, 4.968, 15.822], [-0.215, 3.632, 15.808], [-2.638, 2.222, 15.858], [-12.231, 2.235, 15.923], [-0.21, 0.89, 15.817], [-9.858, 0.953, 15.954], [-5.278, 2.228, 16.601], [-14.876, 2.229, 16.572], [-5.266, 4.938, 16.536], [-14.849, 4.96, 16.592], [-17.534, 2.239, 17.432], [-7.922, 2.265, 17.421], [-17.526, 4.99, 17.45], [-7.908, 4.977, 17.439], [-0.965, 4.969, 18.175], [-10.573, 4.97, 18.194], [-0.964, 2.236, 18.179], [-10.569, 2.264, 18.204], [-3.385, 3.602, 18.2], [-13.006, 3.617, 18.24], [-3.402, 0.874, 18.27], [-12.998, 0.892, 18.286], [-6.023, 0.882, 18.96], [-15.62, 0.895, 18.952], [-6.028, 3.607, 18.993], [-15.642, 3.604, 18.979], [-18.345, 0.889, 19.752], [-8.72, 0.896, 19.761], [-18.355, 3.608, 19.774], [-8.734, 3.609, 19.8], [-1.76, 3.61, 20.45], [-11.371, 3.614, 20.48], [-1.77, 0.891, 20.508], [-11.362, 0.9, 20.52], [-4.194, 4.964, 20.562], [-13.801, 4.97, 20.554], [-4.192, 2.258, 20.56], [-13.788, 2.253, 20.586], [-6.853, 2.251, 21.344], [-16.451, 2.242, 21.317], [-6.862, 4.97, 21.331], [-16.457, 4.972, 21.307], [-19.084, 2.241, 22.105], [-9.486, 2.245, 22.149], [-19.098, 4.954, 22.11], [-9.494, 4.978, 22.137], [-2.543, 4.96, 22.864], [-12.124, 5.002, 22.854], [-2.544, 2.251, 22.84], [-12.098, 2.245, 22.899], [-4.962, 3.613, 22.885], [-14.54, 3.606, 22.848], [-5.004, 0.871, 22.946], [-14.602, 0.857, 23.014]]}, "structure_relaxed_in_r2scan": {"lattice_angstrom": [[0.0, 5.44, 0.0], [-19.232, 0.0, 0.0], [-9.512, -0.494, 39.051]], "species": ["Ta", "Ta", "Pt", "Pt", "Ta", "Ta", "Pt", "Pt", "Ta", "Ta", "Pt", "Pt", "Pt", "Pt", "Pt", "Pt", "Pt", "Pt", "Pt", "Si", "Pt", "Pt", "Si", "Si", "Si", "Si", "Si", "Pt", "Si", "Pt", "Si", "Pt", "Pt", "Si", "Si", "Si", "Si", "Si", "Si", "Si", "Si", "Si", "Si", "Si", "Si", "Si", "Si", "Si", "Si", "Si", "Si", "Si", "Si", "Si", "Si", "Si", "Si", "Si", "Si", "Si", "Si", "Si", "Si", "Si", "Si", "Si", "Si", "Si", "Si", "Si", "Si", "Si", "Si", "Si", "Si", "Si", "Si", "Si", "Si", "Si", "Si", "Si", "Si", "Si", "Si", "Si", "Si", "Si", "Si", "Si", "Si", "Si", "Si", "Si", "Si", "Si", "Si", "Si", "Si", "Si", "Si", "Si", "Si", "Si", "Si", "Si", "Si", "Si", "Si", "Si", "Si", "Si", "Si", "Si", "Si", "Si", "Si", "Si", "Si", "Si", "Si", "Si", "Si", "Si", "Si", "Si", "Si", "Si", "Si", "Si", "Si", "Si", "Si", "Si", "Si", "Si", "Si", "Pt", "Si", "Si", "Si", "Si", "Si", "Si", "Pt", "Pt", "Pt", "Si", "Si", "Pt", "Si", "Pt", "Si", "Si", "Si", "Si", "Si", "Pt", "Si", "Pt", "Pt", "Pt", "Si", "Pt", "Pt", "Ta", "Ta", "Pt", "Ta", "Ta", "Pt", "Pt", "Ta", "Ta", "Pt", "Pt", "Pt", "Pt", "Pt", "Pt", "Ta", "Ta", "Pt", "Pt", "Pt", "Pt", "Pt", "Pt", "Pt", "Pt", "Pt", "Pt", "Pt", "Pt", "Ta", "Ta", "Pt", "Pt", "Ta", "Ta", "Pt", "Pt", "Pt", "Pt", "Ta", "Ta", "Pt", "Pt", "Ta", "Ta", "Pt", "Pt", "Pt", "Pt", "Pt", "Pt", "Pt", "Pt", "Pt", "Pt", "Pt", "Pt", "Pt", "Pt", "Pt", "Pt", "Ta", "Ta", "Pt", "Pt"], "cartesian_positions_angstrom": [[-17.321, 1.349, -15.385], [-7.675, 1.42, -15.392], [-7.592, 4.149, -15.346], [-17.28, 4.038, -15.336], [-10.334, 4.096, -14.707], [-0.735, 4.259, -14.659], [-10.419, 1.442, -14.612], [-0.476, 1.746, -14.188], [-3.296, 1.431, -13.995], [-13.055, 1.43, -14.038], [-3.359, 4.123, -13.948], [-15.45, 2.734, -13.825], [-15.446, 5.455, -13.793], [-5.864, 2.812, -13.729], [-12.85, 4.116, -13.755], [-5.869, 5.563, -13.515], [-8.661, 5.513, -13.096], [-8.572, 2.816, -13.062], [-18.101, 5.239, -12.988], [-11.096, 0.206, -12.45], [-1.574, 0.104, -12.317], [-17.791, 2.406, -12.086], [-7.027, 4.213, -11.824], [-14.024, 2.785, -11.839], [-16.148, 4.073, -11.822], [-3.859, 4.944, -11.795], [-4.818, 1.797, -11.825], [-2.328, 2.767, -11.651], [-10.155, 2.206, -11.481], [-13.815, 0.431, -11.489], [-0.2, 3.801, -11.318], [-11.934, 3.739, -11.128], [-5.159, 3.565, -10.313], [-15.595, 5.395, -9.931], [-17.442, 1.434, -9.928], [-7.543, 5.355, -9.699], [-1.926, 1.406, -9.742], [-12.805, 1.776, -9.78], [-0.041, 5.403, -9.591], [-9.46, 1.244, -9.493], [-5.744, 1.356, -9.474], [-11.36, 5.338, -9.474], [-3.851, 0.074, -9.373], [-17.322, 2.712, -7.868], [-15.414, 4.134, -7.869], [-1.876, 2.673, -7.714], [-7.691, 4.111, -7.686], [-13.498, 2.734, -7.738], [-9.591, 2.715, -7.656], [-19.227, 4.086, -7.653], [-5.784, 2.778, -7.6], [-11.55, 4.054, -7.568], [-3.789, 4.017, -7.593], [-13.493, 1.361, -5.802], [-9.602, 1.364, -5.744], [-5.757, 1.333, -5.743], [-1.89, 1.353, -5.769], [-17.288, 1.399, -5.85], [-11.541, 0.032, -5.723], [-7.694, 0.009, -5.758], [-3.812, 0.011, -5.734], [0.034, 0.011, -5.748], [-15.403, -0.023, -5.838], [-11.539, 4.08, -3.846], [-7.693, 4.08, -3.846], [-3.846, 4.08, -3.846], [0.0, 4.08, -3.846], [-15.386, 4.08, -3.846], [-9.616, 2.72, -3.846], [-5.77, 2.72, -3.846], [-1.923, 2.72, -3.846], [-17.309, 2.72, -3.846], [-13.462, 2.72, -3.846], [-9.616, 1.36, -1.923], [-5.77, 1.36, -1.923], [-1.923, 1.36, -1.923], [-17.309, 1.36, -1.923], [-13.462, 1.36, -1.923], [-7.693, 0.0, -1.923], [-3.846, 0.0, -1.923], [-19.232, 0.0, -1.923], [-15.386, 0.0, -1.923], [-11.539, 0.0, -1.923], [-7.693, 4.08, 0.0], [-3.846, 4.08, 0.0], [0.0, 4.08, 0.0], [-15.386, 4.08, 0.0], [-11.539, 4.08, 0.0], [-5.77, 2.72, 0.0], [-1.923, 2.72, 0.0], [-17.309, 2.72, 0.0], [-13.462, 2.72, 0.0], [-9.616, 2.72, 0.0], [-5.77, 1.36, 1.923], [-1.923, 1.36, 1.923], [-17.309, 1.36, 1.923], [-13.462, 1.36, 1.923], [-9.616, 1.36, 1.923], [-3.846, 0.0, 1.923], [-19.232, 0.0, 1.923], [-15.386, 0.0, 1.923], [-11.539, 0.0, 1.923], [-7.693, 0.0, 1.923], [-3.846, 4.08, 3.846], [0.0, 4.08, 3.846], [-15.386, 4.08, 3.846], [-11.539, 4.08, 3.846], [-7.693, 4.08, 3.846], [-1.923, 2.72, 3.846], [-17.309, 2.72, 3.846], [-13.462, 2.72, 3.846], [-9.616, 2.72, 3.846], [-5.77, 2.72, 3.846], [-1.943, 1.349, 5.764], [-17.319, 1.288, 5.698], [-13.476, 1.359, 5.777], [-9.589, 1.396, 5.782], [-5.797, 1.381, 5.825], [-0.021, -0.018, 5.769], [-15.386, -0.011, 5.761], [-11.522, 0.037, 5.737], [-7.695, 0.011, 5.781], [-3.876, 0.007, 5.784], [-11.535, 4.039, 7.576], [-17.306, 2.59, 7.596], [-19.178, 4.013, 7.648], [-13.494, 2.758, 7.676], [-15.458, 4.045, 7.655], [-3.863, 4.09, 7.734], [-1.897, 2.701, 7.687], [-9.555, 2.749, 7.724], [-5.85, 2.749, 7.777], [-7.674, 4.237, 7.8], [-11.625, 0.019, 9.39], [-1.936, 1.369, 9.618], [-9.669, 1.315, 9.607], [-13.338, 1.538, 9.646], [-4.187, 2.432, 9.63], [-3.848, 5.391, 9.692], [-17.286, 1.574, 9.727], [-18.62, 4.919, 9.723], [-16.056, 4.914, 9.749], [-7.686, 0.001, 9.88], [-6.573, 2.192, 10.166], [-0.152, 1.283, 11.061], [-15.131, 1.128, 11.154], [-17.19, 3.436, 11.204], [-11.612, 4.348, 11.379], [-9.835, 2.793, 11.39], [-5.583, 0.404, 11.519], [-0.393, 3.737, 11.538], [-7.72, 3.834, 11.652], [-3.387, 4.841, 11.976], [-13.029, 2.228, 11.904], [-3.626, 2.331, 11.961], [-16.007, 4.988, 12.822], [-6.586, 2.041, 12.906], [-11.394, 0.642, 13.062], [-16.151, 2.194, 13.02], [-2.013, 1.015, 13.178], [-18.566, 4.996, 13.418], [-4.875, 3.648, 13.592], [-8.98, 5.089, 13.442], [-9.031, 2.103, 13.507], [-18.601, 2.29, 13.562], [-11.58, 3.408, 13.7], [-1.826, 3.675, 13.649], [-14.355, 3.54, 13.856], [-13.886, 0.814, 14.206], [-4.475, 0.907, 14.295], [-16.652, 0.866, 14.945], [-7.149, 0.673, 14.854], [-7.157, 3.474, 15.158], [-16.805, 3.651, 15.259], [-9.75, 3.734, 15.599], [-12.198, 4.976, 15.828], [-2.627, 4.988, 15.819], [-0.188, 3.646, 15.784], [-2.628, 2.246, 15.796], [-12.217, 2.236, 15.918], [-0.202, 0.91, 15.788], [-9.818, 0.96, 15.943], [-5.262, 2.223, 16.598], [-14.857, 2.254, 16.6], [-5.254, 4.921, 16.501], [-14.814, 4.971, 16.606], [-17.505, 2.256, 17.431], [-7.889, 2.25, 17.453], [-17.493, 5.018, 17.43], [-7.872, 4.979, 17.404], [-0.934, 4.98, 18.152], [-10.543, 4.973, 18.167], [-0.942, 2.252, 18.142], [-10.538, 2.27, 18.178], [-3.351, 3.613, 18.182], [-12.971, 3.622, 18.233], [-3.395, 0.878, 18.261], [-12.99, 0.9, 18.309], [-5.992, 0.876, 18.954], [-15.596, 0.905, 18.946], [-5.994, 3.614, 18.988], [-15.624, 3.626, 18.998], [-18.32, 0.899, 19.738], [-8.694, 0.875, 19.741], [-18.324, 3.625, 19.764], [-8.706, 3.602, 19.786], [-1.708, 3.62, 20.412], [-11.322, 3.615, 20.456], [-1.747, 0.906, 20.467], [-11.337, 0.898, 20.49], [-4.159, 4.971, 20.556], [-13.776, 4.982, 20.578], [-4.158, 2.258, 20.548], [-13.757, 2.26, 20.599], [-6.818, 2.247, 21.32], [-16.421, 2.259, 21.31], [-6.826, 4.952, 21.324], [-16.434, 4.977, 21.323], [-19.042, 2.252, 22.102], [-9.444, 2.23, 22.142], [-19.055, 4.978, 22.116], [-9.45, 4.975, 22.142], [-2.497, 4.975, 22.85], [-12.091, 4.983, 22.838], [-2.496, 2.262, 22.809], [-12.07, 2.23, 22.89], [-4.923, 3.616, 22.899], [-14.507, 3.595, 22.858], [-4.993, 0.877, 22.957], [-14.598, 0.863, 23.08]]}}, {"contact_face": "(010)", "contact_strains_percent": [-2.9, -3.9], "area_angstrom2": 83.7, "formula": "Pt57Si121Ta16", "electron_barrier_eV": 0.66, "hole_barrier_eV": 0.46, "interface_energy_J_per_m2": 0.06, "k_mesh": [4, 4, 1], "largest_force_eV_per_angstrom": 0.116, "relaxation_settled": true, "thickest_mixed_layer_angstrom": 2.8, "contact_atoms": 73, "contact_atoms_over_3.6_angstrom_from_the_semiconductors": 37, "structure_from_the_learned_potential": {"lattice_angstrom": [[7.693, 5.44, 0.0], [-7.693, 5.44, 0.0], [1.213, -1.566, 42.096]], "species": ["Pt", "Pt", "Pt", "Pt", "Pt", "Pt", "Pt", "Pt", "Ta", "Ta", "Ta", "Pt", "Ta", "Pt", "Pt", "Pt", "Si", "Si", "Pt", "Pt", "Pt", "Pt", "Pt", "Pt", "Si", "Si", "Si", "Pt", "Si", "Si", "Si", "Si", "Pt", "Pt", "Si", "Si", "Si", "Si", "Si", "Si", "Si", "Si", "Si", "Si", "Si", "Si", "Si", "Si", "Si", "Si", "Si", "Si", "Si", "Si", "Si", "Si", "Si", "Si", "Si", "Si", "Si", "Si", "Si", "Si", "Si", "Si", "Si", "Si", "Si", "Si", "Si", "Si", "Si", "Si", "Si", "Si", "Si", "Si", "Si", "Si", "Si", "Si", "Si", "Si", "Si", "Si", "Si", "Si", "Si", "Si", "Si", "Si", "Si", "Si", "Si", "Si", "Si", "Si", "Si", "Si", "Si", "Si", "Si", "Si", "Si", "Si", "Si", "Si", "Si", "Si", "Si", "Si", "Si", "Si", "Si", "Si", "Si", "Si", "Si", "Si", "Si", "Si", "Si", "Si", "Si", "Si", "Si", "Si", "Si", "Si", "Si", "Si", "Si", "Si", "Si", "Si", "Si", "Si", "Si", "Si", "Si", "Si", "Si", "Pt", "Si", "Si", "Pt", "Pt", "Pt", "Pt", "Pt", "Pt", "Pt", "Si", "Pt", "Pt", "Pt", "Pt", "Ta", "Ta", "Ta", "Ta", "Pt", "Pt", "Pt", "Pt", "Pt", "Pt", "Pt", "Pt", "Pt", "Pt", "Ta", "Ta", "Pt", "Pt", "Ta", "Ta", "Pt", "Pt", "Pt", "Pt", "Pt", "Pt", "Pt", "Pt", "Pt", "Pt", "Ta", "Ta", "Pt", "Pt", "Ta", "Ta"], "cartesian_positions_angstrom": [[-3.77, 3.887, -18.308], [0.078, 6.645, -18.226], [-3.807, 6.655, -18.271], [1.31, 2.138, -18.256], [-1.221, 2.966, -18.222], [5.201, 4.844, -18.173], [2.607, 5.728, -18.15], [0.033, 9.356, -18.157], [-5.756, 5.23, -17.029], [-1.91, 7.95, -16.926], [4.585, 7.031, -16.866], [-1.903, 5.295, -16.819], [0.612, 4.411, -16.768], [3.217, 3.434, -16.723], [2.198, 8.118, -16.574], [-0.457, 0.864, -16.427], [1.472, 2.114, -15.611], [-3.678, 4.044, -15.5], [-4.064, 6.436, -15.395], [-0.053, 6.614, -15.259], [5.172, 4.71, -15.245], [2.567, 5.715, -15.214], [0.149, 9.379, -15.207], [-1.478, 3.16, -15.163], [-1.968, 7.889, -14.3], [1.692, 7.799, -14.126], [-1.519, 1.114, -13.99], [0.998, 3.594, -13.812], [-0.983, 5.082, -13.719], [3.858, 5.254, -13.365], [-7.311, 5.327, -13.345], [-5.337, 6.665, -13.326], [4.062, 7.666, -13.288], [-2.914, 6.265, -12.837], [2.077, 8.249, -11.687], [-0.104, 4.021, -11.636], [-3.721, 4.334, -11.612], [1.984, 2.799, -11.585], [-1.931, 8.079, -11.565], [0.033, 9.44, -11.483], [-2.036, 2.689, -11.459], [3.923, 4.078, -11.371], [1.96, 6.831, -9.751], [0.017, 5.453, -9.73], [1.905, 1.374, -9.65], [-1.907, 6.806, -9.588], [0.005, 10.854, -9.594], [-3.846, 5.479, -9.562], [5.771, 6.776, -9.57], [3.85, 5.469, -9.524], [1.923, 8.146, -7.75], [0.019, 4.119, -7.748], [1.912, 2.723, -7.709], [-1.904, 2.75, -7.691], [-1.903, 8.17, -7.668], [-3.855, 4.076, -7.682], [0.018, 9.524, -7.664], [3.846, 4.066, -7.654], [1.924, 6.805, -5.794], [-1.919, 6.793, -5.763], [-1.912, 1.37, -5.773], [1.923, 1.366, -5.775], [-3.85, 5.439, -5.764], [0.007, 0.008, -5.754], [0.006, 5.439, -5.784], [3.849, 5.45, -5.757], [-3.846, 4.08, -3.846], [0.0, 9.519, -3.846], [0.0, 4.08, -3.846], [3.846, 4.08, -3.846], [-1.923, 8.159, -3.846], [1.923, 2.72, -3.846], [1.923, 8.159, -3.846], [-1.923, 2.72, -3.846], [-1.923, 6.8, -1.923], [1.923, 1.36, -1.923], [1.923, 6.8, -1.923], [-1.923, 1.36, -1.923], [-7.693, 5.44, -1.923], [3.846, 5.44, -1.923], [-3.846, 5.44, -1.923], [0.0, 5.44, -1.923], [0.0, 9.519, 0.0], [3.846, 4.08, 0.0], [-3.846, 4.08, 0.0], [0.0, 4.08, 0.0], [1.923, 2.72, 0.0], [-1.923, 2.72, 0.0], [-1.923, 8.159, 0.0], [1.923, 8.159, 0.0], [1.923, 1.36, 1.923], [-1.923, 1.36, 1.923], [-1.923, 6.8, 1.923], [1.923, 6.8, 1.923], [3.846, 5.44, 1.923], [0.0, 5.44, 1.923], [-7.693, 5.44, 1.923], [-3.846, 5.44, 1.923], [3.846, 4.08, 3.846], [0.0, 4.08, 3.846], [0.0, 9.519, 3.846], [-3.846, 4.08, 3.846], [-1.923, 2.72, 3.846], [1.923, 8.159, 3.846], [1.923, 2.72, 3.846], [-1.923, 8.159, 3.846], [-1.926, 1.349, 5.74], [1.924, 6.805, 5.777], [1.91, 1.357, 5.79], [-1.92, 6.797, 5.782], [0.005, 5.44, 5.779], [-3.853, 5.44, 5.779], [3.837, 5.438, 5.744], [-0.005, -0.011, 5.783], [3.824, 4.043, 7.626], [-1.915, 2.734, 7.627], [0.012, 9.511, 7.721], [1.917, 8.15, 7.719], [-0.004, 4.088, 7.714], [-1.927, 8.159, 7.716], [-3.857, 4.085, 7.713], [1.898, 2.694, 7.748], [3.847, 5.488, 9.439], [5.816, 6.73, 9.451], [1.892, 6.771, 9.638], [-3.866, 5.467, 9.644], [-0.047, 5.458, 9.649], [-1.952, 6.813, 9.668], [0.03, 10.815, 9.692], [1.905, 1.373, 9.742], [-1.924, 2.643, 11.304], [3.887, 4.176, 11.314], [-3.894, 3.912, 11.381], [-0.108, 4.077, 11.552], [1.946, 2.923, 11.575], [-1.988, 8.161, 11.602], [0.045, 9.414, 11.64], [1.935, 7.956, 11.674], [-1.749, 1.312, 13.201], [4.044, 5.417, 13.264], [-4.219, 4.027, 13.69], [0.094, 10.472, 13.782], [-2.46, 7.459, 13.864], [2.631, 7.234, 13.891], [-0.593, 4.419, 13.891], [2.254, 2.657, 13.915], [0.046, 1.952, 14.658], [-5.415, 5.806, 14.722], [-2.605, 5.314, 14.85], [3.895, 3.958, 15.078], [-2.561, 2.509, 15.092], [1.334, 4.915, 15.126], [-1.055, 8.885, 15.184], [0.919, 7.621, 15.394], [-4.624, 3.712, 16.412], [5.783, 5.636, 16.508], [-0.7, 6.34, 16.553], [1.9, 2.662, 16.574], [3.243, 6.417, 16.59], [-0.684, 3.693, 16.707], [-3.196, 7.27, 16.724], [0.671, 10.233, 16.726], [-2.624, 2.362, 17.989], [1.266, 7.813, 17.947], [3.842, 4.142, 17.986], [1.289, 5.026, 17.991], [-1.301, 8.734, 18.005], [-5.126, 5.987, 18.127], [-2.599, 5.057, 18.087], [-0.022, 1.46, 18.134], [-0.646, 3.761, 19.519], [3.185, 6.446, 19.462], [5.714, 5.523, 19.457], [1.903, 2.825, 19.51], [-3.179, 7.338, 19.51], [0.63, 10.026, 19.523], [-4.505, 3.687, 19.471], [-0.621, 6.441, 19.444], [-2.584, 5.083, 20.941], [1.259, 7.789, 20.91], [-0.018, 1.429, 20.969], [3.836, 4.161, 20.943], [-5.142, 6.006, 20.977], [-1.303, 8.718, 20.966], [-2.59, 2.323, 20.947], [1.269, 5.066, 20.976], [-4.544, 3.671, 22.377], [-0.667, 6.414, 22.389], [-3.203, 7.363, 22.443], [0.64, 10.048, 22.414], [5.733, 5.51, 22.429], [1.896, 2.843, 22.42], [-0.666, 3.711, 22.413], [3.165, 6.427, 22.405]]}, "structure_relaxed_in_r2scan": {"lattice_angstrom": [[7.693, 5.44, 0.0], [-7.693, 5.44, 0.0], [1.222, -1.604, 42.063]], "species": ["Pt", "Pt", "Pt", "Pt", "Pt", "Pt", "Pt", "Pt", "Ta", "Ta", "Ta", "Pt", "Ta", "Pt", "Pt", "Pt", "Si", "Si", "Pt", "Pt", "Pt", "Pt", "Pt", "Pt", "Si", "Si", "Si", "Pt", "Si", "Si", "Si", "Si", "Pt", "Pt", "Si", "Si", "Si", "Si", "Si", "Si", "Si", "Si", "Si", "Si", "Si", "Si", "Si", "Si", "Si", "Si", "Si", "Si", "Si", "Si", "Si", "Si", "Si", "Si", "Si", "Si", "Si", "Si", "Si", "Si", "Si", "Si", "Si", "Si", "Si", "Si", "Si", "Si", "Si", "Si", "Si", "Si", "Si", "Si", "Si", "Si", "Si", "Si", "Si", "Si", "Si", "Si", "Si", "Si", "Si", "Si", "Si", "Si", "Si", "Si", "Si", "Si", "Si", "Si", "Si", "Si", "Si", "Si", "Si", "Si", "Si", "Si", "Si", "Si", "Si", "Si", "Si", "Si", "Si", "Si", "Si", "Si", "Si", "Si", "Si", "Si", "Si", "Si", "Si", "Si", "Si", "Si", "Si", "Si", "Si", "Si", "Si", "Si", "Si", "Si", "Si", "Si", "Si", "Si", "Si", "Si", "Si", "Si", "Si", "Pt", "Si", "Si", "Pt", "Pt", "Pt", "Pt", "Pt", "Pt", "Pt", "Si", "Pt", "Pt", "Pt", "Pt", "Ta", "Ta", "Ta", "Ta", "Pt", "Pt", "Pt", "Pt", "Pt", "Pt", "Pt", "Pt", "Pt", "Pt", "Ta", "Ta", "Pt", "Pt", "Ta", "Ta", "Pt", "Pt", "Pt", "Pt", "Pt", "Pt", "Pt", "Pt", "Pt", "Pt", "Ta", "Ta", "Pt", "Pt", "Ta", "Ta"], "cartesian_positions_angstrom": [[-3.763, 3.93, -18.266], [0.068, 6.676, -18.233], [-3.816, 6.69, -18.234], [1.316, 2.193, -18.185], [-1.215, 2.99, -18.2], [5.202, 4.886, -18.173], [2.607, 5.768, -18.17], [0.028, 9.394, -18.198], [-5.809, 5.227, -16.988], [-1.894, 7.994, -16.932], [4.602, 7.025, -16.833], [-1.858, 5.343, -16.806], [0.641, 4.492, -16.753], [3.242, 3.502, -16.7], [2.214, 8.112, -16.583], [-0.487, 0.862, -16.402], [1.482, 2.138, -15.643], [-3.643, 4.083, -15.586], [-4.029, 6.49, -15.438], [-0.063, 6.678, -15.171], [5.189, 4.682, -15.158], [2.581, 5.739, -15.194], [0.205, 9.418, -15.226], [-1.453, 3.205, -15.165], [-2.041, 7.876, -14.274], [1.717, 7.8, -14.096], [-1.489, 1.129, -14.026], [1.053, 3.6, -13.858], [-0.95, 5.074, -13.668], [3.824, 5.233, -13.31], [-7.311, 5.358, -13.327], [-5.33, 6.661, -13.322], [4.143, 7.604, -13.305], [-2.979, 6.206, -12.856], [2.071, 8.261, -11.677], [-0.091, 3.991, -11.632], [-3.72, 4.307, -11.555], [1.957, 2.783, -11.546], [-1.987, 8.042, -11.59], [-0.007, 9.412, -11.507], [-2.044, 2.678, -11.448], [3.886, 4.057, -11.33], [1.947, 6.815, -9.751], [0.012, 5.43, -9.726], [1.88, 1.334, -9.641], [-1.91, 6.795, -9.597], [-0.019, 10.816, -9.601], [-3.855, 5.476, -9.537], [5.77, 6.757, -9.572], [3.844, 5.464, -9.503], [1.912, 8.134, -7.753], [0.011, 4.109, -7.744], [1.898, 2.71, -7.714], [-1.908, 2.739, -7.695], [-1.908, 8.156, -7.676], [-3.863, 4.059, -7.676], [0.008, 9.509, -7.662], [3.836, 4.047, -7.65], [1.922, 6.8, -5.793], [-1.924, 6.788, -5.763], [-1.918, 1.366, -5.774], [1.918, 1.36, -5.776], [-3.854, 5.435, -5.765], [0.003, 0.002, -5.758], [0.004, 5.436, -5.786], [3.846, 5.441, -5.76], [-3.846, 4.08, -3.846], [0.0, 9.519, -3.846], [0.0, 4.08, -3.846], [3.846, 4.08, -3.846], [-1.923, 8.159, -3.846], [1.923, 2.72, -3.846], [1.923, 8.159, -3.846], [-1.923, 2.72, -3.846], [-1.923, 6.8, -1.923], [1.923, 1.36, -1.923], [1.923, 6.8, -1.923], [-1.923, 1.36, -1.923], [-7.693, 5.44, -1.923], [3.846, 5.44, -1.923], [-3.846, 5.44, -1.923], [0.0, 5.44, -1.923], [0.0, 9.519, 0.0], [3.846, 4.08, 0.0], [-3.846, 4.08, 0.0], [0.0, 4.08, 0.0], [1.923, 2.72, 0.0], [-1.923, 2.72, 0.0], [-1.923, 8.159, 0.0], [1.923, 8.159, 0.0], [1.923, 1.36, 1.923], [-1.923, 1.36, 1.923], [-1.923, 6.8, 1.923], [1.923, 6.8, 1.923], [3.846, 5.44, 1.923], [0.0, 5.44, 1.923], [-7.693, 5.44, 1.923], [-3.846, 5.44, 1.923], [3.846, 4.08, 3.846], [0.0, 4.08, 3.846], [0.0, 9.519, 3.846], [-3.846, 4.08, 3.846], [-1.923, 2.72, 3.846], [1.923, 8.159, 3.846], [1.923, 2.72, 3.846], [-1.923, 8.159, 3.846], [-1.933, 1.348, 5.74], [1.916, 6.807, 5.777], [1.907, 1.361, 5.795], [-1.926, 6.799, 5.784], [-0.0, 5.441, 5.78], [-3.857, 5.439, 5.78], [3.829, 5.438, 5.744], [-0.007, -0.007, 5.783], [3.82, 4.046, 7.628], [-1.924, 2.732, 7.626], [0.004, 9.518, 7.719], [1.908, 8.154, 7.717], [-0.015, 4.084, 7.711], [-1.929, 8.165, 7.713], [-3.865, 4.087, 7.715], [1.891, 2.699, 7.753], [3.833, 5.494, 9.439], [5.803, 6.736, 9.458], [1.874, 6.769, 9.627], [-3.87, 5.484, 9.635], [-0.054, 5.454, 9.638], [-1.951, 6.821, 9.657], [0.017, 10.817, 9.692], [1.891, 1.373, 9.744], [-1.942, 2.68, 11.291], [3.859, 4.168, 11.309], [-3.914, 3.927, 11.365], [-0.111, 4.094, 11.556], [1.927, 2.898, 11.594], [-1.991, 8.175, 11.587], [0.042, 9.424, 11.644], [1.932, 7.955, 11.65], [-1.784, 1.345, 13.175], [4.059, 5.421, 13.236], [-4.171, 4.014, 13.686], [0.049, 10.463, 13.792], [-2.444, 7.499, 13.849], [2.633, 7.231, 13.846], [-0.563, 4.457, 13.893], [2.245, 2.678, 13.959], [0.035, 1.946, 14.63], [-5.413, 5.804, 14.683], [-2.599, 5.359, 14.787], [3.929, 3.979, 15.071], [-2.582, 2.522, 15.1], [1.35, 4.949, 15.164], [-1.026, 8.855, 15.205], [0.959, 7.595, 15.411], [-4.629, 3.773, 16.426], [5.786, 5.642, 16.516], [-0.692, 6.339, 16.567], [1.91, 2.637, 16.533], [3.28, 6.446, 16.625], [-0.675, 3.674, 16.697], [-3.188, 7.264, 16.69], [0.691, 10.28, 16.677], [-2.608, 2.37, 18.033], [1.288, 7.828, 17.957], [3.858, 4.127, 17.97], [1.305, 5.019, 18.004], [-1.278, 8.751, 18.027], [-5.1, 5.991, 18.142], [-2.559, 5.07, 18.097], [-0.001, 1.457, 18.118], [-0.612, 3.759, 19.534], [3.21, 6.434, 19.468], [5.722, 5.522, 19.429], [1.917, 2.835, 19.492], [-3.159, 7.346, 19.52], [0.646, 10.037, 19.538], [-4.488, 3.683, 19.459], [-0.61, 6.433, 19.436], [-2.575, 5.082, 20.93], [1.278, 7.789, 20.887], [-0.012, 1.44, 20.983], [3.851, 4.16, 20.974], [-5.132, 6.019, 20.963], [-1.278, 8.719, 20.949], [-2.589, 2.324, 20.953], [1.28, 5.072, 20.97], [-4.538, 3.682, 22.364], [-0.683, 6.407, 22.373], [-3.191, 7.356, 22.436], [0.664, 10.054, 22.395], [5.748, 5.525, 22.416], [1.905, 2.835, 22.417], [-0.662, 3.716, 22.404], [3.177, 6.445, 22.408]]}}], "notes_on_the_results": {"notes": ["in all of its cells the two crystals have mixed, so the interface isn't abrupt: the barrier there is that of the mixed layer found, and not of the contact's own crystal and face, and the interface energy includes the heat of that reaction, as far as this thin cell and short search let it go", "the search could add or remove atoms at the chemical potentials given, as if from a reservoir, and the interface energy includes what that gained; had the two crystals been their only source, with pure elements left over, the same cells would give 0.65 J/m², or less if those elements reacted in turn"]}, "run_times": ["structure search with the learned potential PET-MAD, 6 runs (189 to 244 atoms): 924 to 2,285 s each on 16 vCPUs (AMD EPYC).", "r²SCAN relaxation in our DFT code, 2 runs (230 to 238 atoms): 1,318 to 1,996 s each on 60 vCPUs (Intel Xeon).", "r²SCAN single point in our DFT code (238 atoms): 985 s on 60 vCPUs (Intel Xeon).", "r²SCAN relaxation in our DFT code, 2 runs (194 to 219 atoms): 327 to 345 s each on 16 vCPUs (AMD EPYC).", "r²SCAN single point in our DFT code (219 atoms): 207 s on 16 vCPUs (AMD EPYC).", "r²SCAN single point in our DFT code, 2 runs (194 to 230 atoms): 164 to 203 s each on 60 vCPUs (AMD EPYC)."]}